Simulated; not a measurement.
{"formula": "AgPSe", "space_group": "Pnma", "property": "Seebeck coefficient against doping and temperature", "of": {"carriers": "electrons"}, "method": {"name": "Boltzmann equation at a constant relaxation time, on HSE06's bands with spin–orbit coupling, as our own script fitted them to its levels and r²SCAN's", "program": "The DFT code and BoltzTraP2 26.3.1", "known_error": "In our tests on five undoped semimetals at 300 K, it had the wrong sign in two, and missed the measured coefficients by 8 to 79 μV/K, while it gave another, Fe₂VAl, a false gap of about 1 eV. In later tests with the DFT code on ScAs and WSi₂, whose bands overlap by over 1 eV, it had the right signs, and missed their small coefficients by up to 7 μV/K. Our only test on a doped crystal whose bands overlap by over 0.1 eV in r²SCAN was Cu₃SbSe₄, which is really a semiconductor, and there it missed measured coefficients by up to 370 μV/K."}, "notes": ["BoltzTraP2 interpolated the bands from 525 k-points that symmetry leaves distinct, and misses further points near the edges by about 3 meV.", "Each mass is that of one parabolic band with as many electrons and the same conductivity or Seebeck coefficient. Those are of the electrons alone, and count the undoped crystal's own among them.", "While one sign of carrier conducts, the coefficient depends on how the relaxation time changes with energy, and not on its length. The second set of values has scattering in proportion to the density of states, which in doped crystals missed measurements by more, nearly always falling short, and sometimes had the wrong sign.", "The highest power factor is sought among the dopings of 10¹⁷ to 10²¹ per cm³ that give the coefficient the carriers' own sign, and leave the Fermi level within 0.5 eV of the gap.", "Doping only moves the Fermi level in the static crystal's bands, which is crude at 10²¹ per cm³. Phonon drag and polarons are left out, and whether the crystal can be so doped or so heated isn't calculated.", "The remaining notes are on the crystal's structure and ground state.", "r²SCAN puts Cu's and Ag's filled d levels too high, so such a compound's gap is typically 0.6 to 1.1 eV too narrow, and can close."], "caution": "Some of these results are doubtful; see the notes after them.", "structure": {"cell": {"a": 12.416, "b": 3.653, "c": 6.034}, "sites": [["Ag", "4c", 0.1395, 0.25, 0.0974], ["P", "4c", 0.003, 0.25, 0.38], ["Se", "4c", 0.3391, 0.25, 0.274]], "relaxed_in": "r²SCAN", "starting_structure": "a calculated one from the Alexandria database"}, "values": {"net_doping_per_cm3": [1e+18, 1e+19, 1e+20, 1e+21], "seebeck_coefficient_microvolt_per_K": {"300 K": [-56, -160, -166, -32], "600 K": [-59, -85, -188, -60], "900 K": [-56, -67, -141, -79]}, "seebeck_coefficient_with_scattering_by_density_of_states_microvolt_per_K": {"300 K": [77, 31, -77, -58], "600 K": [64, 56, -48, -89], "900 K": [34, 30, -25, -107]}, "seebeck_coefficient_by_axis_microvolt_per_K": {"a": {"300 K": [13, -91, -111, 39], "600 K": [90, 74, -56, 36], "900 K": [113, 110, 60, 31]}, "b": {"300 K": [-67, -171, -174, -34], "600 K": [-82, -108, -202, -63], "900 K": [-79, -90, -159, -82]}, "c": {"300 K": [-27, -117, -106, 51], "600 K": [42, 25, -76, 44], "900 K": [72, 67, 16, 31]}}, "conductivity_over_relaxation_time_1e18_per_ohm_m_s": {"300 K": [1.4, 1.6, 8.5, 70], "600 K": [5.2, 5.3, 9.5, 69], "900 K": [10, 10, 13, 67]}, "conductivity_over_relaxation_time_by_axis_1e18_per_ohm_m_s": {"a": {"300 K": [0.32, 0.35, 1.4, 2.3], "600 K": [1.2, 1.1, 1.2, 2.2], "900 K": [2.1, 2.1, 1.7, 2.0]}, "b": {"300 K": [3.3, 4.0, 22, 210], "600 K": [13, 14, 26, 200], "900 K": [27, 27, 36, 200]}, "c": {"300 K": [0.42, 0.49, 2.0, 2.5], "600 K": [1.3, 1.2, 1.6, 2.5], "900 K": [2.1, 2.0, 1.9, 2.3]}}, "undoped_seebeck_coefficient_microvolt_per_K": {"300 K": -42, "600 K": -56, "900 K": -55}, "undoped_seebeck_coefficient_with_scattering_by_density_of_states_microvolt_per_K": {"300 K": 81, "600 K": 64, "900 K": 34}, "undoped_seebeck_coefficient_by_axis_microvolt_per_K": {"a": {"300 K": 26, "600 K": 92, "900 K": 114}, "b": {"300 K": -52, "600 K": -79, "900 K": -78}, "c": {"300 K": -15, "600 K": 44, "900 K": 72}}, "undoped_conductivity_over_relaxation_time_1e18_per_ohm_m_s": {"300 K": 1.4, "600 K": 5.2, "900 K": 10}, "undoped_conductivity_over_relaxation_time_by_axis_1e18_per_ohm_m_s": {"a": {"300 K": 0.32, "600 K": 1.2, "900 K": 2.2}, "b": {"300 K": 3.3, "600 K": 13, "900 K": 27}, "c": {"300 K": 0.42, "600 K": 1.3, "900 K": 2.1}}, "undoped_carriers_of_each_sign_per_cm3": {"300 K": 7.2e+18, "600 K": 3.1e+19, "900 K": 6.9e+19}, "fermi_level_above_the_conduction_band_bottom_eV": {"300 K": [-0.03, -0.01, 0.06, 0.23], "600 K": [-0.06, -0.05, 0.02, 0.23], "900 K": [-0.08, -0.07, -0.02, 0.24]}, "conductivity_mass_in_electron_masses": {"300 K": [0.33, 0.33, 0.33, 0.4], "600 K": [0.35, 0.35, 0.36, 0.41], "900 K": [0.37, 0.38, 0.38, 0.42]}, "seebeck_mass_in_electron_masses": {"300 K": [1.4, 1.4, 1.6, 1.1], "600 K": [1.5, 1.5, 1.5, 1.0], "900 K": [1.3, 1.3, 1.3, 0.94]}, "highest_power_factor_over_relaxation_time_1e10_W_per_m_K2_s": {"300 K": 28, "600 K": 53, "900 K": 64}, "doping_at_that_power_factor_per_cm3": {"300 K": 3e+20, "600 K": 3e+20, "900 K": 4e+20}, "seebeck_coefficient_at_that_power_factor_microvolt_per_K": {"300 K": -114, "600 K": -147, "900 K": -138}, "gap_of_these_bands_eV": 0.02}, "ground_state": {"method": "r²SCAN", "program": "dft", "energy_above_hull_meV_per_atom": 62, "magnetic_order": "none"}, "notes_on_the_results": {"notes": ["The bands are r²SCAN's, corrected by a fit to HSE06's own levels at 62 k-points. Near the edges the fit misses a point that is left out of it by about 27 meV, on average.", "The bands have a gap of 0.02 eV, against an overlap of 0.13 eV in r²SCAN with spin–orbit coupling. A narrow gap or an overlap can change much with the method, and these results with it. HSE06 was made self-consistent on a thin k-mesh, which can widen a narrow gap by about 0.05 eV.", "Within 0.3 eV of their bottom, the conduction bands have minima at a point near k = (0, 0, 0.33) (2 valleys) and at the zone-boundary point k = (0.5, 0, 0.5) (one valley, 0.08 eV higher). Here k is in the reciprocal axes of the conventional cell. Near the conduction band's bottom the fit misses one of HSE06's own levels by 72 meV, so a valley there may be only the fit's, and the electrons' masses and coefficients may be well off. Valleys with a barrier of under 15 meV between them count as one.", "If the real crystal has a gap, even HSE06 may leave it too narrow or closed, since the structure was relaxed without one, which can move the bonds that set it.", "The undoped crystal's own electrons and holes change the coefficient by 10 μV/K or more up to 10¹⁹ per cm³ at 300 K, up to 10²⁰ at 600 K and up to 10²⁰ at 900 K, and the second set's often at heavier doping and lower temperature too. Those values hang on the gap, and on giving electrons and holes the same relaxation time.", "The undoped values hang on the gap, and the coefficient above all on the assumption that electrons and holes have the same relaxation time. At 300, 600 and 900 K the two sets disagree even in its sign, so the bands alone don't settle it.", "The values without an axis are for grains of all orientations side by side. It can conduct under 5% as well along a and along c as it does at best, so the coefficient there is of little use, and a few carriers of the other sign can set it."]}, "run_times": {"this_property": ["r²SCAN+SOC single point with band energies, 11 runs (12 atoms, 216 k-points): from 22 s (bands at 8 k-points) to 52 s (bands at 86 k-points) on 16 vCPUs (AMD EPYC), summing to 7.5 min.", "Gaussian-process model of a hybrid's correction to the bands, 5 runs: 2 to 3 s each on 4 vCPUs (Intel Xeon), summing to 11 s.", "HSE06+SOC single point with band energies, 5 runs (12 atoms, 18 k-points, light settings): from 53 s (bands at 9 k-points) to 78 s (bands at 12 k-points) on 32 vCPUs (AMD EPYC), summing to 5.5 min.", "BoltzTraP2, band interpolation and Boltzmann transport (12 atoms, 7 bands, 525 irreducible k-points): 17 s on 4 vCPUs (Intel Xeon).", "BoltzTraP2, band interpolation and search for valleys (12 atoms, 7 bands, 525 irreducible k-points): 15 s on 4 vCPUs (Intel Xeon).", "Together these used 5.0 vCPU-hours."]}}